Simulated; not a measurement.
{"formula": "Sc6CN2S3", "space_group": "C2/m", "property": "band gap", "method": {"name": "HSE06, without phonons or spin–orbit coupling", "program": "dft", "known_error": "In our tests HSE06 closed several narrow gaps, of up to 0.3 eV, and an optical one of 0.75 eV. A zero can also be false where the real crystal has a lower symmetry."}, "notes": ["The calculation keeps the crystal's symmetry, so it could miss a gap that needs orbitals or charges to order, or atoms to pair."], "values": {"band_gap_eV": 0.0}, "structure": {"cell": {"a": 5.888, "b": 10.189, "c": 6.156, "beta": 108.59}, "sites": [["Sc", "4i", 0.2651, 0, 0.7943], ["Sc", "8j", 0.2352, 0.1667, 0.2062], ["C", "2a", 0, 0, 0], ["N", "4g", 0, 0.3333, 0], ["S", "2d", 0, 0.5, 0.5], ["S", "4h", 0, 0.1665, 0.5]], "relaxed_in": "r²SCAN", "starting_structure": "a calculated one from the Alexandria database"}, "ground_state": {"method": "r²SCAN", "program": "dft", "energy_above_hull_meV_per_atom": 29, "band_gap_eV": 0.0, "magnetic_order": "none"}, "run_times": {"this_property": ["HSE06 single point with band energies (12 atoms, 100 k-points, bands at 8 k-points): 28 s on 16 vCPUs (AMD EPYC)."]}}